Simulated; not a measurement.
{"formula": "C10H11NO4S", "space_group": "P-1", "property": "spin–orbit splittings at the band edges", "method": {"name": "r²SCAN with spin–orbit coupling", "program": "dft", "known_error": "In our tests on 11 semiconductors with no atom heavier than tellurium, r²SCAN's split-off energies were typically 5% under the measured ones (in Carrier and Wei, arXiv:cond-mat/0403409), while its gaps are usually too narrow, and its spin splittings have had only one test against measurement (Sakano et al., arXiv:1205.3005)."}, "notes": ["The bands, and so the gap, were made self-consistent with spin–orbit coupling, with no atom moved.", "The crystal has an inversion, which with time reversal keeps every level twofold, so no band's spins are split.", "Coordinates of k are in the reciprocal axes of the conventional cell.", "The remaining notes are on the crystal's structure and ground state.", "In a crystal of molecules, the gap in r²SCAN+rVV10 was typically 35 to 45% narrower than by G₀W₀ in our tests."], "values": {"r²SCAN_gap_without_the_coupling_eV": 2.08, "r²SCAN_gap_with_the_coupling_eV": 2.08, "valence_top_at": "zone-boundary point k = (0.5, 0.5, 0)", "conduction_bottom_at": "near k = (0.1, −0.21, 0.08)", "valence_spin_splitting_meV": 0, "valence_spin_splitting_coefficient_α_eV_Å": 0, "conduction_spin_splitting_meV": 0, "conduction_spin_splitting_coefficient_α_eV_Å": 0}, "structure": {"cell": {"a": 6.747, "b": 9.439, "c": 9.223, "alpha": 65.02, "beta": 86.2, "gamma": 88.13}, "sites": [["C", "2i", 0.0574, 0.4146, 0.2176], ["C", "2i", 0.0463, 0.8458, 0.3706], ["C", "2i", 0.0901, 0.2792, 0.9015], ["C", "2i", 0.109, 0.6899, 0.1354], ["C", "2i", 0.1396, 0.552, 0.8193], ["C", "2i", 0.182, 0.5371, 0.1934], ["C", "2i", 0.2156, 0.4006, 0.88], ["C", "2i", 0.2599, 0.8455, 0.3085], ["C", "2i", 0.3686, 0.696, 0.4076], ["C", "2i", 0.3707, 0.9919, 0.2858], ["H", "2i", -0.0352, 0.9423, 0.2833], ["H", "2i", -0.0278, 0.7363, 0.3967], ["H", "2i", 0.0448, 0.8623, 0.4811], ["H", "2i", 0.1121, 0.2957, 0.2625], ["H", "2i", 0.1457, 0.1602, 0.9462], ["H", "2i", 0.3369, 0.5136, 0.218], ["H", "2i", 0.2909, 0.0955, 0.2071], ["H", "2i", 0.3692, 0.3781, 0.9103], ["H", "2i", 0.3775, 0.4013, 0.5526], ["H", "2i", 0.3777, 0.9962, 0.402], ["H", "2i", 0.4783, 0.0045, 0.7648], ["O", "2i", 0.2033, 0.8147, 0.7323], ["O", "2i", 0.279, 0.5731, 0.4861], ["O", "2i", 0.443, 0.6511, 0.8322], ["O", "2i", 0.4367, 0.293, 0.6024], ["N", "2i", 0.2709, 0.6813, 0.793], ["S", "2i", 0.272, 0.8447, 0.1048]], "relaxed_in": "r²SCAN+rVV10", "starting_structure": "a measured one from the Crystallography Open Database"}, "ground_state": {"method": "r²SCAN+rVV10", "program": "dft", "energy_above_hull_meV_per_atom": 304, "magnetic_order": "none"}, "notes_on_the_results": {"notes": ["Without the coupling, neither edge is a threefold level that lies clear of the other bands, so no split-off energy is given.", "The remaining notes are on the crystal's structure and ground state.", "Its volume ends 8% smaller than in the measured structure from which it began. The calculation leaves out thermal and zero-point expansion."]}, "run_times": {"this_property": ["r²SCAN single point, 2 runs (54 atoms): 10 s (24 k-points) and 49 s (80 k-points) on 16 vCPUs (Intel Xeon).", "r²SCAN single point with band energies, 2 runs (54 atoms, 24 k-points): 11 s (bands at 60 k-points) and 16 s (bands at 77 k-points) on 16 vCPUs.", "r²SCAN+SOC single point with band energies (54 atoms, 24 k-points, with a search for the band edges over many further k-points): 25 s on 16 vCPUs (Intel Xeon).", "Together these used 30 vCPU-minutes."]}}